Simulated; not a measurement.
{"formula": "CaMgRh4", "space_group": "F-43m", "property": "plasma frequency and Fermi velocity", "method": {"name": "r²SCAN", "program": "The DFT code and BoltzTraP2 26.3.1", "known_error": "In our tests on 28 metals, its plasma frequencies missed the measured ones by 13% in the median and were mostly too high, most of all in the magnets Fe and FeSn, at 1.7 and 2.6 times the measured."}, "notes": ["BoltzTraP2 interpolated the bands from 84 irreducible k-points. The sums over the Fermi surface are at 300 K, without spin–orbit coupling. The plasma frequency is Drude's, unscreened. All electrons are taken to have one mean free path λ, which isn't calculated. Correlations that make electrons heavier are left out."], "structure": {"cell": {"a": 7.375}, "sites": [["Ca", "4a", 0, 0, 0], ["Mg", "4c", 0.25, 0.25, 0.25], ["Rh", "16e", 0.6247, 0.6247, 0.6247]], "relaxed_in": "r²SCAN", "starting_structure": "a calculated one from the Alexandria database"}, "values": {"plasma_frequency_eV": 4.93, "rms_fermi_velocity_1e5_m_per_s": 3.82, "resistivity_times_mean_free_path_1e-16_ohm_m2": 8.91}, "ground_state": {"method": "r²SCAN", "program": "dft", "energy_above_hull_meV_per_atom": 52, "magnetic_order": "none"}, "notes_on_the_results": {"notes": ["On their own k-mesh, these sums have 1.06 states per eV and atom at the Fermi level."]}, "run_times": {"this_property": ["r²SCAN single point with band energies, 3 runs (6 atoms, 432 k-points): from 12 s (bands at 35 k-points) to 40 s (bands at 320 k-points) on 4 vCPUs, summing to 68 s.", "BoltzTraP2, band interpolation and Boltzmann transport, 2 runs (6 atoms, 12 bands): 8 s (35 irreducible k-points) and 10 s (84 irreducible k-points) on 4 vCPUs (AMD EPYC).", "Together these used 5.7 vCPU-minutes."]}}